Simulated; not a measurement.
{"film": "amorphous In–Ga oxide (In:Ga = 1:1)", "defect": "none", "method": "Plane-wave PAW DFT in VASP 6.6.1, with the potentials In_d, Ga_d_GW, Zn, O and H, at 450 eV, in a periodic amorphous cell of about 72 metal atoms, made self-consistent at the one k-point (¼, ¼, ¼). Each run begins with a rough one in PBEsol, which in a charged cell gives a BRMIX warning, as it starts from neutral atoms. Every run is a single point at a structure that r²SCAN relaxed in our DFT code, in a cell that a learned potential had quenched. The O K edge is the absorption of X-rays by one O's 1s electron, in the dipole approximation, as the mean of three polarisations. The cell is made self-consistent, without spin, with a whole 1s electron or half of one taken from that O and from the cell, in the meta-GGA r²SCAN or LAK. With that density held, the empty levels are found at four special k-points. A line's energy is its level, plus the cost in total energy of the whole hole in the same functional, plus one constant for each method, which puts crystalline ZnO's highest peak at 537.6 eV, the median of seven published spectra, which span 1.1 eV. Lines are Gaussians, 1 eV wide at half height, and there are no vibrations or excitations of a second electron. Everything is for 528 to 548 eV. The edge is where the cross-section first reaches 0.25 Mb, the mean energy is weighted by it, and a peak is a maximum that stands out by 3% of the highest. An initial-state shift is the depth of r²SCAN's 1s level with no hole, less the mean in the perfect cell. The O were drawn at random. In, Ga and Zn count as bonded to O within 2.65, 2.35 and 2.5 Å, and to H within 2.45, 2.2 and 2.25, and H to O within 1.3.", "film's_making": "The film is modelled by 8 cubic, periodic and stoichiometric cells of 180 atoms, with no surface and no hydrogen of their own. A learned potential cooled each from a melt, at 10 K/ps from 1,900 to 700 K, at no pressure. r²SCAN relaxed the cells to zero pressure, though a cube keeps a shear stress of about 1 GPa, and aged them: it put a vacancy (neutral, and +2) or a proton at each O, or a hydride beside each metal atom, relaxed, undid that and relaxed again, and kept any form that was over 0.04 eV lower with no O–O or metal–metal bond. A wider search can still find lower ones. A sputtered or ALD film isn't made so, and its structure may differ.", "known_errors": "At three sites in r²SCAN with a whole hole, a 3×3×3 mesh in place of the four k-points changed the cross-section by 1% on average, and moved the edge and peaks by at most 0.1 eV, though a faint peak can come or go. No larger cell was tried, and no second code has repeated a spectrum.", "lab_check": "Six measured peaks of crystalline β-Ga₂O₃, In₂O₃ and Mg(OH)₂ were compared with our nearest ones. On the scale that we had fixed beforehand, from the highest peaks of ZnO and MgO, r²SCAN's with a whole hole were 1.0 eV off on average, or 30% of the peaks' spacing, which misses our bar of 15%. That matched different peaks of MgO, so after seeing the spectra we set the scale here on ZnO alone. On it the miss is 0.5 eV (15%) with a whole hole in either functional, which is no fresh test. Half a hole does as well on the oxides, but gives no separate first peak in the hydroxide. The heights weren't checked, and we found no measured spectrum of a film like these or of a defect.", "series": "O K edges: perfect cells of amorphous In–Ga oxide (In:Ga = 1:1)", "cell": {"name": "cell 4", "atoms": "In36 Ga36 O108", "side_Å": 13.31, "film's_density_g/cm³": 6.02}, "atoms": [{"O": "atom 173", "neighbours_(and_how_many_O_each_metal_has)": "Ga at 1.83 Å (5 O), In at 2.05 Å (5 O), In at 2.12 Å (5 O)", "initial-state_shift_in_r²SCAN_eV": -0.43, "cross-section_in_Mb_at_every_0.5_eV_from_528_eV": {"r²SCAN, whole hole": "0.00 0.00 0.00 0.00 0.00 0.02 0.05 0.11 0.23 0.40 0.55 0.66 0.76 0.74 0.66 0.68 0.76 0.91 1.07 1.19 1.19 1.00 0.76 0.62 0.57 0.54 0.47 0.42 0.40 0.33 0.25 0.23 0.23 0.23 0.26 0.31 0.33 0.33 0.32 0.34 0.34"}, "peaks_in_eV_(and_Mb)": {"r²SCAN, whole hole": "534.2 (0.77), 537.7 (1.21)", "r²SCAN, half a hole": "538.0 (1.50)", "LAK, whole hole": "534.3 (0.75), 537.7 (1.20)"}, "edge_eV": {"r²SCAN, whole hole": 532.06, "r²SCAN, half a hole": 531.94, "LAK, whole hole": 532.06}, "mean_energy_eV": {"r²SCAN, whole hole": 538.51, "r²SCAN, half a hole": 538.87, "LAK, whole hole": 538.51}}, {"O": "atom 175", "neighbours_(and_how_many_O_each_metal_has)": "Ga at 1.89 Å (5 O), In at 2.13 Å (5 O), In at 2.14 Å (6 O)", "initial-state_shift_in_r²SCAN_eV": -0.7, "cross-section_in_Mb_at_every_0.5_eV_from_528_eV": {"r²SCAN, whole hole": "0.00 0.00 0.00 0.00 0.02 0.05 0.13 0.27 0.48 0.70 0.92 1.01 0.83 0.63 0.65 0.73 0.70 0.66 0.66 0.62 0.58 0.54 0.51 0.48 0.48 0.51 0.56 0.59 0.58 0.52 0.46 0.43 0.38 0.32 0.31 0.33 0.34 0.35 0.35 0.36 0.38"}, "peaks_in_eV_(and_Mb)": {"r²SCAN, whole hole": "533.4 (1.01), 535.6 (0.73), 541.6 (0.59)", "r²SCAN, half a hole": "533.4 (1.00), 535.6 (0.87), 541.5 (0.75)", "LAK, whole hole": "533.4 (1.01), 535.4 (0.71), 541.9 (0.57)"}, "edge_eV": {"r²SCAN, whole hole": 531.43, "r²SCAN, half a hole": 531.31, "LAK, whole hole": 531.41}, "mean_energy_eV": {"r²SCAN, whole hole": 538.46, "r²SCAN, half a hole": 538.66, "LAK, whole hole": 538.43}}, {"O": "atom 111", "neighbours_(and_how_many_O_each_metal_has)": "Ga at 1.89 Å (5 O), Ga at 1.92 Å (4 O), In at 2.26 Å (6 O), In at 2.26 Å (5 O)", "initial-state_shift_in_r²SCAN_eV": 0.8, "cross-section_in_Mb_at_every_0.5_eV_from_528_eV": {"r²SCAN, whole hole": "0.00 0.00 0.00 0.00 0.00 0.00 0.00 0.01 0.07 0.26 0.60 0.80 0.77 0.85 1.00 0.94 0.78 0.78 0.90 0.93 0.90 0.90 0.83 0.73 0.69 0.65 0.65 0.61 0.50 0.43 0.38 0.32 0.29 0.28 0.26 0.23 0.22 0.24 0.26 0.27 0.28"}, "peaks_in_eV_(and_Mb)": {"r²SCAN, whole hole": "533.5 (0.80), 535.1 (1.01), 537.3 (0.93)", "r²SCAN, half a hole": "533.5 (0.74), 535.5 (0.96), 538.5 (1.15), 540.9 (0.93)", "LAK, whole hole": "533.5 (0.77), 535.1 (0.98), 537.1 (0.88)"}, "edge_eV": {"r²SCAN, whole hole": 532.49, "r²SCAN, half a hole": 532.36, "LAK, whole hole": 532.45}, "mean_energy_eV": {"r²SCAN, whole hole": 538.56, "r²SCAN, half a hole": 538.93, "LAK, whole hole": 538.56}}, {"O": "atom 166", "neighbours_(and_how_many_O_each_metal_has)": "In at 2.18 Å (6 O), In at 2.21 Å (6 O), In at 2.28 Å (7 O), In at 2.30 Å (6 O)", "initial-state_shift_in_r²SCAN_eV": 0.17, "cross-section_in_Mb_at_every_0.5_eV_from_528_eV": {"r²SCAN, whole hole": "0.00 0.00 0.00 0.00 0.00 0.01 0.07 0.25 0.61 1.00 1.18 1.08 0.87 0.64 0.53 0.53 0.58 0.62 0.69 0.87 0.97 0.82 0.67 0.63 0.56 0.46 0.38 0.35 0.32 0.29 0.25 0.24 0.24 0.23 0.21 0.23 0.26 0.31 0.36 0.34 0.30"}, "peaks_in_eV_(and_Mb)": {"r²SCAN, whole hole": "533.0 (1.18), 537.9 (0.98), 547.1 (0.36)", "r²SCAN, half a hole": "533.3 (1.23), 537.8 (1.09), 546.7 (0.39)", "LAK, whole hole": "533.0 (1.15), 537.9 (0.91), 547.1 (0.36)"}, "edge_eV": {"r²SCAN, whole hole": 531.5, "r²SCAN, half a hole": 531.36, "LAK, whole hole": 531.48}, "mean_energy_eV": {"r²SCAN, whole hole": 537.82, "r²SCAN, half a hole": 537.95, "LAK, whole hole": 537.81}}, {"O": "atom 93", "neighbours_(and_how_many_O_each_metal_has)": "Ga at 1.87 Å (4 O), Ga at 1.94 Å (5 O), In at 2.23 Å (7 O), In at 2.29 Å (6 O)", "initial-state_shift_in_r²SCAN_eV": 0.99, "cross-section_in_Mb_at_every_0.5_eV_from_528_eV": {"r²SCAN, whole hole": "0.00 0.00 0.00 0.00 0.00 0.00 0.00 0.01 0.04 0.11 0.32 0.73 1.22 1.38 1.30 1.09 0.75 0.67 0.77 0.84 0.87 0.82 0.69 0.62 0.54 0.46 0.44 0.42 0.41 0.43 0.45 0.39 0.31 0.26 0.23 0.23 0.24 0.30 0.37 0.40 0.42"}, "peaks_in_eV_(and_Mb)": {"r²SCAN, whole hole": "534.4 (1.38), 538.0 (0.87)", "r²SCAN, half a hole": "535.1 (1.30), 538.1 (1.11), 542.5 (0.60)", "LAK, whole hole": "534.4 (1.33), 538.1 (0.80), 542.9 (0.43)"}, "edge_eV": {"r²SCAN, whole hole": 532.88, "r²SCAN, half a hole": 532.87, "LAK, whole hole": 532.84}, "mean_energy_eV": {"r²SCAN, whole hole": 538.55, "r²SCAN, half a hole": 538.88, "LAK, whole hole": 538.54}}, {"O": "atom 141", "neighbours_(and_how_many_O_each_metal_has)": "Ga at 1.80 Å (4 O), In at 2.14 Å (6 O), In at 2.22 Å (6 O)", "initial-state_shift_in_r²SCAN_eV": -0.63, "cross-section_in_Mb_at_every_0.5_eV_from_528_eV": {"r²SCAN, whole hole": "0.00 0.00 0.00 0.00 0.00 0.02 0.06 0.15 0.26 0.53 0.90 1.05 0.97 0.80 0.69 0.74 0.80 0.73 0.62 0.57 0.52 0.49 0.56 0.67 0.68 0.67 0.62 0.51 0.45 0.41 0.36 0.32 0.32 0.32 0.33 0.37 0.42 0.44 0.41 0.38 0.37"}, "peaks_in_eV_(and_Mb)": {"r²SCAN, whole hole": "533.5 (1.05), 536.0 (0.80), 539.8 (0.68), 546.5 (0.44)", "r²SCAN, half a hole": "534.0 (0.96), 535.9 (0.96), 540.4 (0.84), 546.1 (0.50)", "LAK, whole hole": "533.4 (1.00), 535.8 (0.77), 539.8 (0.65), 546.3 (0.42)"}, "edge_eV": {"r²SCAN, whole hole": 531.95, "r²SCAN, half a hole": 531.92, "LAK, whole hole": 531.86}, "mean_energy_eV": {"r²SCAN, whole hole": 538.64, "r²SCAN, half a hole": 538.89, "LAK, whole hole": 538.58}}, {"O": "atom 144", "neighbours_(and_how_many_O_each_metal_has)": "Ga at 1.82 Å (4 O), In at 2.03 Å (6 O), In at 2.16 Å (6 O)", "initial-state_shift_in_r²SCAN_eV": -0.16, "cross-section_in_Mb_at_every_0.5_eV_from_528_eV": {"r²SCAN, whole hole": "0.00 0.00 0.00 0.00 0.00 0.01 0.04 0.10 0.25 0.50 0.77 0.91 0.90 0.75 0.66 0.70 0.75 0.75 0.80 0.80 0.73 0.65 0.63 0.61 0.59 0.61 0.65 0.67 0.59 0.45 0.36 0.33 0.29 0.27 0.27 0.27 0.30 0.32 0.30 0.28 0.29"}, "peaks_in_eV_(and_Mb)": {"r²SCAN, whole hole": "533.7 (0.93), 537.2 (0.82), 541.4 (0.67), 546.6 (0.32)", "r²SCAN, half a hole": "533.8 (0.94), 537.2 (0.97), 541.3 (0.89), 546.0 (0.37)", "LAK, whole hole": "533.7 (0.89), 537.2 (0.80), 541.4 (0.65), 546.5 (0.31)"}, "edge_eV": {"r²SCAN, whole hole": 532.0, "r²SCAN, half a hole": 531.99, "LAK, whole hole": 531.98}, "mean_energy_eV": {"r²SCAN, whole hole": 538.53, "r²SCAN, half a hole": 538.85, "LAK, whole hole": 538.5}}, {"O": "atom 114", "neighbours_(and_how_many_O_each_metal_has)": "Ga at 1.84 Å (4 O), Ga at 1.85 Å (4 O), In at 2.10 Å (6 O)", "initial-state_shift_in_r²SCAN_eV": 0.01, "cross-section_in_Mb_at_every_0.5_eV_from_528_eV": {"r²SCAN, whole hole": "0.00 0.00 0.00 0.00 0.00 0.00 0.01 0.04 0.11 0.25 0.43 0.61 0.76 0.85 0.85 0.82 0.87 0.92 0.95 0.94 0.95 0.98 0.91 0.72 0.54 0.49 0.50 0.49 0.47 0.40 0.33 0.33 0.35 0.36 0.38 0.39 0.38 0.39 0.40 0.37 0.34"}, "peaks_in_eV_(and_Mb)": {"r²SCAN, whole hole": "534.7 (0.86), 538.5 (0.98), 546.8 (0.40)", "r²SCAN, half a hole": "537.0 (1.09), 538.8 (1.26), 544.0 (0.48), 546.6 (0.48)", "LAK, whole hole": "536.6 (0.92), 538.5 (0.91), 546.7 (0.39)"}, "edge_eV": {"r²SCAN, whole hole": 532.51, "r²SCAN, half a hole": 532.52, "LAK, whole hole": 532.44}, "mean_energy_eV": {"r²SCAN, whole hole": 538.97, "r²SCAN, half a hole": 539.41, "LAK, whole hole": 538.91}}], "mean_spectrum_of_those_atoms": {"cross-section_in_Mb_at_every_0.5_eV_from_528_eV": {"r²SCAN, whole hole": "0.00 0.00 0.00 0.00 0.00 0.01 0.05 0.12 0.26 0.47 0.71 0.86 0.88 0.83 0.80 0.78 0.75 0.76 0.81 0.84 0.84 0.77 0.70 0.64 0.58 0.55 0.53 0.51 0.47 0.41 0.36 0.32 0.30 0.28 0.28 0.29 0.31 0.33 0.35 0.34 0.34", "r²SCAN, half a hole": "0.00 0.00 0.00 0.00 0.01 0.03 0.08 0.15 0.27 0.44 0.65 0.80 0.83 0.79 0.81 0.85 0.84 0.86 0.92 0.96 0.99 0.99 0.92 0.83 0.75 0.73 0.72 0.68 0.61 0.52 0.45 0.41 0.37 0.35 0.35 0.35 0.37 0.39 0.38 0.38 0.38", "LAK, whole hole": "0.00 0.00 0.00 0.00 0.00 0.02 0.05 0.13 0.27 0.48 0.70 0.83 0.86 0.82 0.80 0.77 0.74 0.75 0.78 0.80 0.79 0.73 0.66 0.60 0.55 0.52 0.51 0.49 0.46 0.40 0.35 0.32 0.30 0.28 0.28 0.29 0.31 0.33 0.34 0.33 0.33"}, "peaks_in_eV_(and_Mb)": {"r²SCAN, whole hole": "533.9 (0.89), 537.7 (0.85)", "r²SCAN, half a hole": "533.8 (0.83), 538.2 (1.00)", "LAK, whole hole": "533.9 (0.86), 537.7 (0.80)"}, "edge_eV": {"r²SCAN, whole hole": 531.98, "r²SCAN, half a hole": 531.94, "LAK, whole hole": 531.95}, "mean_energy_eV": {"r²SCAN, whole hole": 538.51, "r²SCAN, half a hole": 538.81, "LAK, whole hole": 538.48}}, "run_times": ["r²SCAN ground state, with core levels and field gradients, in VASP (180 atoms): 800 s on 16 vCPUs (AMD EPYC).", "r²SCAN single point with a core hole, and its absorption at that density, in VASP, 8 runs (180 atoms): 1,614 to 2,755 s each on 16 vCPUs (AMD EPYC, Intel Xeon).", "r²SCAN single point with half a core hole, and its absorption at that density, in VASP, 8 runs (180 atoms): 1,750 to 2,901 s each on 16 vCPUs (AMD EPYC, Intel Xeon).", "LAK single point with a core hole, and its absorption at that density, in VASP, 8 runs (180 atoms): 2,167 to 3,507 s each on 16 vCPUs (AMD EPYC, Intel Xeon).", "LAK ground state, with core levels and field gradients, in VASP (180 atoms): 837 s on 16 vCPUs (Intel Xeon)."]}